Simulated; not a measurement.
{"formula": "AgSbO3", "space_group": "Fd-3m", "property": "the gap in a hybrid made for molecules, with unscreened exchange at long range", "method": {"name": "a long-range corrected hybrid, starting from the crystal as relaxed in r²SCAN", "program": "dft", "settings": {"hybrid": "CAM-B3LYP"}, "run_in": "CAM-B3LYP", "as_run": ["The DFT code calculated the crystal as relaxed in r²SCAN, with no atom moved, in CAM-B3LYP, which has 19% exact exchange at short range and 65% at long range, with parameters fitted to molecules."], "in_general": "CAM-B3LYP (Yanai et al., 2004) and LC-ωPBE (Vydrov and Scuseria, 2006) lack a crystal's screening. Spin–orbit coupling and zero-point motion are left out. Allowing for those, in our tests CAM-B3LYP's gaps were 1 to 3 eV too wide in semiconductors and main-group oxides, and LC-ωPBE's 4 to 5, reaching 5 and 7 with partly filled d shells. CAM-B3LYP was within about 1 eV in alkali halides and alkaline-earth fluorides. The DFT code gives the levels and the moments. Our own scripts find the band edges, taking levels between the k-mesh's points from a like hybrid of shorter range."}, "notes": ["The DFT code calculated the crystal as relaxed in r²SCAN, with no atom moved, in CAM-B3LYP, which has 19% exact exchange at short range and 65% at long range, with parameters fitted to molecules."], "structure": {"origin_choice": 2, "cell": {"a": 10.285}, "sites": [["Ag", "16c", 0, 0, 0], ["Sb", "16d", 0.5, 0.5, 0.5], ["O", "48f", 0.4257, 0.125, 0.125]], "relaxed_in": "r²SCAN", "starting_structure": "a measured one from the Crystallography Open Database"}, "values": {"band_gap_by_CAM-B3LYP_in_eV": 5.2}, "notes_on_the_results": {"notes": ["Band gap (CAM-B3LYP): 5.20 eV, indirect, from L to Γ. The least direct gap is 5.21 eV, at Γ. r²SCAN's own gap is 0.95 eV, and direct."]}, "run_times": {"this_calculation": ["CAM-B3LYP single point (20 atoms, 4×4×4 k-mesh): 41 s on 16 vCPUs (AMD EPYC).", "The DFT code, double-range-separated hybrid single point with band energies (20 atoms, 4×4×4 k-mesh, bands at 1 k-point): 67 s on 16 vCPUs (AMD EPYC).", "Together these used 29 vCPU-minutes."]}}